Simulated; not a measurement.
{"formula": "KYb(BH4)4", "space_group": "C2/c", "property": "band gap and magnetic moments under pressure", "method": {"name": "r²SCAN, from cells of slightly less and more volume with the shape and atoms relaxed, at 0 K", "program": "dft", "known_error": "In our tests of r²SCAN on nine mostly stiff crystals without moments, the gap's dE/d ln V was on average 1.0 eV from the measured one and its dE/dP 7 meV per GPa, though a soft crystal's error per GPa can be many times that, and those tests say nothing of a magnet's slopes."}, "notes": ["The slopes leave out spin–orbit coupling, which can change them.", "The remaining notes are on the crystal's structure and ground state.", "r²SCAN binds trivalent Yb too weakly, by about 0.6 eV for each Yb atom beyond its usual error, and divalent YbCl₂ by 0.4, in our tests against measurement. It also puts Yb's filled 4f levels too high, which narrows the gap of a compound of divalent Yb or closes it.", "Beside the open 4f shell of trivalent Ce, Eu or Yb, the gap in r²SCAN usually opens at the 4f levels, and was 4 to 8 times too narrow in our tests on five oxides.", "With spin–orbit coupling a gap in r²SCAN is usually too narrow, so it needn't be nearer the real one than the gap without.", "r²SCAN can choose the wrong magnetic order, or give one to a crystal that really has none."], "caution": "Some of these results are doubtful; see the notes after them.", "structure": {"cell": {"a": 8.298, "b": 12.412, "c": 9.612, "beta": 90.37}, "sites": [["K", "4a", 0, 0, 0], ["Yb", "4e", 0, 0.3659, 0.25], ["B", "8f", 0.0009, 0.2575, 0.0416], ["B", "8f", 0.237, 0.4817, 0.2508], ["H", "8f", 0.0053, 0.2087, 0.9344], ["H", "8f", 0.0201, 0.3545, 0.4807], ["H", "8f", 0.1084, 0.2283, 0.3805], ["H", "8f", 0.1285, 0.2509, 0.1086], ["H", "8f", 0.1407, 0.4905, 0.8403], ["H", "8f", 0.1468, 0.0391, 0.249], ["H", "8f", 0.1662, 0.4844, 0.1378], ["H", "8f", 0.2278, 0.1137, 0.7278]], "relaxed_in": "r²SCAN", "starting_structure": "a measured one from the Crystallography Open Database"}, "values": {"gap_slope_with_pressure_meV_per_GPa": -27.2, "gap_slope_with_log_volume_eV": 0.16, "least_direct_gap_slope_with_log_volume_eV": 0.13, "log_moment_slope_with_log_volume": null, "hydrostatic_bulk_modulus_GPa": 5.9}, "ground_state": {"method": "r²SCAN", "program": "dft", "energy_above_hull_meV_per_atom": 31, "band_gap_eV": 0.91, "band_gap_with_spin_orbit_eV": 0.72, "magnetic_order": "antiferromagnetic", "kind_of_order_is_decided_in_this_method": false}, "notes_on_the_results": {"notes": ["With 2% less and more volume (steps of 0.02 in ln V), and the shape and atoms relaxed, in the same magnetic order, the pressure changes by +0.13 and −0.11 GPa, which is a bulk modulus of 5.9 GPa. Each 1% of volume changes a by 0.19%, b by 0.42% and c by 0.39%, and the angles too.", "The r²SCAN gap changes by −3 meV when squeezed and by +3 meV when stretched, so dE/d ln V is 0.16 eV and dE/dP is −27.2 meV per GPa.", "The least direct gap changes by −3 meV when squeezed and by +3 meV when stretched, so its dE/d ln V is 0.13 eV and its dE/dP is −22.9 meV per GPa.", "The moments are too weak for a slope, at 0.048 μB per atom. From the squeezed cell to the stretched one, the integral of the spin density's size is 0.048, 0.048 and 0.048 μB per atom.", "A slope of under 1 eV in the volume is within the method's error, so even its sign is unsure.", "The remaining notes are on the crystal's structure and ground state.", "The crystal's relaxation began in space group Cmcm with 44 atoms in the primitive cell, and didn't keep that symmetry.", "The magnetic order is undecided, since the lowest states are too close to rank with confidence.", "The gap depends on the order: in r²SCAN and on the same k-points, another state, with a net moment of 1.0 μB per formula unit, has a gap that is 0.06 eV narrower."]}, "run_times": {"this_property": ["r²SCAN relaxation in a fixed cell, 9 runs (88 atoms, 45 k-points, spin-polarised): from 11 min (1 step) to 42 min (8 steps) on 16 vCPUs (AMD EPYC), summing to 3.7 h.", "r²SCAN single point, 3 runs (44 atoms, 80 k-points, spin-polarised): 2.9 to 3.4 min each on 16 vCPUs (AMD EPYC), summing to 9.4 min.", "r²SCAN single point with band energies, 3 runs (44 atoms, 80 k-points, bands at 54 k-points, spin-polarised): 3.3 to 4.0 min each on 16 vCPUs (AMD EPYC), summing to 11 min.", "Together these used 65 vCPU-hours."]}}